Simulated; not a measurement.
{"formula": "NH4Be(NH3)F3·NH3", "space_group": "P2_12_12_1", "property": "electric field gradients and quadrupole couplings", "method": {"name": "r²SCAN+rVV10", "program": "dft", "known_error": "In our tests on 74 crystals, 83 quadrupole couplings of various elements lay typically 10% from the measured ones, and within 25% four times in five, though small ones can be far off."}, "notes": ["The gradients are for atoms at rest. Vzz is the tensor's principal value of largest size. A coupling is the size of eQVzz/h, for the isotope's tabulated quadrupole moment Q (Stone, IAEA, INDC(NDS)-0833, 2021). A site's number counts its element's sites in the structure's order.", "Our tests had no ²H, and no ¹⁴N in a molecule. Where water or a CH₃, NH₃ or NH₄ group turns, a measured coupling is an average, and can be far smaller.", "The remaining notes are on the crystal's structure and ground state.", "In a crystal of molecules, the gap in r²SCAN+rVV10 was typically 35 to 45% narrower than by G₀W₀ in our tests."], "structure": {"cell": {"a": 6.432, "b": 8.037, "c": 10.484}, "sites": [["Be", "4a", 0.0336, 0.1334, 0.1056], ["N", "4a", 0.0387, 0.349, 0.0816], ["N", "4a", 0.0565, 0.1886, 0.7462], ["N", "4a", 0.2772, 0.7685, 0.9128], ["H", "4a", 0.0055, 0.1502, 0.8345], ["H", "4a", 0.0728, 0.7247, 0.8119], ["H", "4a", 0.0291, 0.4188, 0.1629], ["H", "4a", 0.0745, 0.8878, 0.4799], ["H", "4a", 0.1003, 0.1877, 0.3613], ["H", "4a", 0.1313, 0.0898, 0.7029], ["H", "4a", 0.1615, 0.2843, 0.7569], ["H", "4a", 0.1773, 0.3852, 0.0423], ["H", "4a", 0.1714, 0.3323, 0.4625], ["H", "4a", 0.2349, 0.8587, 0.9755], ["F", "4a", 0.0494, 0.5526, 0.5186], ["F", "4a", 0.1081, 0.5934, 0.2803], ["F", "4a", 0.2417, 0.9271, 0.6273]], "relaxed_in": "r²SCAN+rVV10", "starting_structure": "a calculated one from the Materials Project"}, "values": {"sites": {"Be": {"Vzz_1e21_V_per_m2": 0.058, "asymmetry": 0.2, "isotope": "9Be", "quadrupole_coupling_size_MHz": 0.075, "highest_NQR_line_MHz": 0.038}, "N1": {"Vzz_1e21_V_per_m2": -5.55, "asymmetry": 0.05, "Vzz_axis": "at 67° to the line to its nearest atom, an H", "isotope": "14N", "quadrupole_coupling_size_MHz": 2.74, "highest_NQR_line_MHz": 2.09}, "N2": {"Vzz_1e21_V_per_m2": -1.33, "asymmetry": 0.39, "Vzz_axis": "towards a neighbouring H", "isotope": "14N", "quadrupole_coupling_size_MHz": 0.657, "highest_NQR_line_MHz": 0.557}, "N3": {"Vzz_1e21_V_per_m2": -7.14, "asymmetry": 0.07, "Vzz_axis": "at 68° to the line to its nearest atom, an H", "isotope": "14N", "quadrupole_coupling_size_MHz": 3.53, "highest_NQR_line_MHz": 2.7}, "H1": {"Vzz_1e21_V_per_m2": 2.83, "asymmetry": 0.03, "isotope": "2H", "quadrupole_coupling_size_MHz": 0.195, "highest_NQR_line_MHz": 0.148}, "H2": {"Vzz_1e21_V_per_m2": 1.66, "asymmetry": 0.02, "isotope": "2H", "quadrupole_coupling_size_MHz": 0.114, "highest_NQR_line_MHz": 0.086}, "H3": {"Vzz_1e21_V_per_m2": 3.25, "asymmetry": 0.07, "isotope": "2H", "quadrupole_coupling_size_MHz": 0.225, "highest_NQR_line_MHz": 0.173}, "H4": {"Vzz_1e21_V_per_m2": 3.22, "asymmetry": 0.07, "isotope": "2H", "quadrupole_coupling_size_MHz": 0.222, "highest_NQR_line_MHz": 0.171}, "H5": {"Vzz_1e21_V_per_m2": 3.51, "asymmetry": 0.12, "isotope": "2H", "quadrupole_coupling_size_MHz": 0.243, "highest_NQR_line_MHz": 0.189}, "H6": {"Vzz_1e21_V_per_m2": 2.65, "asymmetry": 0.02, "isotope": "2H", "quadrupole_coupling_size_MHz": 0.183, "highest_NQR_line_MHz": 0.138}, "H7": {"Vzz_1e21_V_per_m2": 2.84, "asymmetry": 0.02, "isotope": "2H", "quadrupole_coupling_size_MHz": 0.196, "highest_NQR_line_MHz": 0.148}, "H8": {"Vzz_1e21_V_per_m2": 3.14, "asymmetry": 0.07, "isotope": "2H", "quadrupole_coupling_size_MHz": 0.217, "highest_NQR_line_MHz": 0.167}, "H9": {"Vzz_1e21_V_per_m2": 3.44, "asymmetry": 0.12, "isotope": "2H", "quadrupole_coupling_size_MHz": 0.238, "highest_NQR_line_MHz": 0.185}, "H10": {"Vzz_1e21_V_per_m2": 3.59, "asymmetry": 0.12, "isotope": "2H", "quadrupole_coupling_size_MHz": 0.248, "highest_NQR_line_MHz": 0.194}, "F1": {"Vzz_1e21_V_per_m2": 4.62, "asymmetry": 0.26}, "F2": {"Vzz_1e21_V_per_m2": 4.84, "asymmetry": 0.44}, "F3": {"Vzz_1e21_V_per_m2": 5.38, "asymmetry": 0.32}}}, "ground_state": {"method": "r²SCAN+rVV10", "program": "dft", "energy_above_hull_meV_per_atom": 2, "magnetic_order": "none"}, "notes_on_the_results": {"notes": ["By Löwdin's projections, N1's p orbital along the axis of Vzz holds 1.62 electrons, and the two across it 1.36 each on average; N2's p orbital along the axis of Vzz holds 1.45 electrons, and the two across it 1.41 each on average; N3's p orbital along the axis of Vzz holds 1.73 electrons, and the two across it 1.32 each on average. These counts move charge from anions to cations, so they compare only between sites with like neighbours, and to about 0.03 electron. In our tests such counts followed large changes of a gradient, but not always those of about 10%."]}, "run_times": {"this_property": ["r²SCAN+rVV10 single point with electric field gradients (68 atoms, 72 k-points): 24 s on 16 vCPUs (Intel Xeon).", "r²SCAN+rVV10 single point (68 atoms, 72 k-points): 36 s on 16 vCPUs (Intel Xeon).", "Together these used 16 vCPU-minutes."]}}